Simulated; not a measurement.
{"formula": "Sr4MgRh", "space_group": "C2/c", "property": "orbital make-up of the electronic states", "method": {"name": "r²SCAN, with Löwdin's projections of the states", "program": "our DFT code", "known_error": "In our tests on 61 crystals, our DFT code and VASP agreed within 0.05 eV on a centre and 1 point on a share nine times in ten, but another choice of orbitals often changes a share by 10 to 60% of itself, and typically moves a centre by 0.1 eV, or by 0.3 for an early metal's d and 0.7 for a metal's p."}, "notes": ["Our DFT code projects the states on free atoms' orbitals, made orthogonal by Löwdin's method, and our own script averages over energy, so counts and shares are approximate.", "A shell's centre is the mean energy of the middle 80% of its filled states, over all its element's atoms, and its marks are the means around their 10% and 90% points. Its count includes its share of the bonds, so a formally empty shell has one too.", "Energies are from the Fermi level, and states are counted down to −12 eV. A shell may have gaps between its marks, so its centre is a mean and needn't be a level. Weight in a distant band can pull a mark far out, and the centre too.", "Densities of states are of both spins, and are converged to about 5%, except beside narrow peaks and in dips. Those at the Fermi level are averaged over about 0.1 eV, so beside a steep edge they take in its tail.", "The rest of the states lies in shells that aren't named, such as most elements' outer s, or in no orbital, as between the atoms. Most metals' empty p shells aren't projected on, so their neighbours' counts and shares take in part of that weight.", "The empty d shell of Sr is projected on for the shares, and not for the counts.", "The d shell of Sr is wide enough to take in part of the neighbours' states, so its weight at the Fermi level can be too high."], "values": {"filled_shells": {"Rh 4d": {"electrons_per_atom": 9.0, "centre_eV": -1.73, "lower_mark_eV": -2.1, "upper_mark_eV": -1.1}}, "states_at_the_fermi_level_per_eV_per_atom": 0.71, "mean_states_per_eV_per_atom_in_ranges_from_the_fermi_level": {"−1.5 to 0 eV": 0.77, "−0.3 to 0 eV": 0.68, "0 to 0.3 eV": 0.73, "0 to 1.5 eV": 0.95}, "shares_at_the_fermi_level_percent": {"Sr 4d": 65, "Rh 4d": 5, "the rest": 30}, "states_at_the_fermi_level_per_eV_per_atom_of_its_element": {"Sr 4d": 0.69, "Rh 4d": 0.22}}, "structure": {"cell": {"a": 9.816, "b": 14.405, "c": 6.791, "beta": 108.63}, "sites": [["Sr", "8f", 0.1039, 0.1611, 0.0494], ["Sr", "8f", 0.2219, 0.4213, 0.3754], ["Mg", "4e", 0, 0.6273, 0.25], ["Rh", "4e", 0, 0.0008, 0.25]], "relaxed_in": "r²SCAN", "starting_structure": "a calculated one from the Alexandria database"}, "ground_state": {"method": "r²SCAN", "program": "our DFT code", "energy_above_hull_meV_per_atom": 82, "magnetic_order": "none"}, "notes_on_the_results": {"notes": ["Within 1.5 eV of the Fermi level the density of states, per eV and atom and averaged over about 0.1 eV, is highest (1.22) at +1.00 eV. Within 1.5 eV of the Fermi level it is lowest (0.60) at −0.85 eV."]}, "run_times": {"this_property": ["Our DFT code, r²SCAN single point with density of states, 2 runs (12 atoms, 150 k-points, 810-point k-mesh for the density of states): 60 to 68 s each on 16 vCPUs (AMD EPYC).", "Of these, the runs added for the analysis of the shells (methods run: r²SCAN) used 16 vCPU-minutes.", "Of these, the runs added for the analysis of the Fermi level (methods run: r²SCAN) used 18 vCPU-minutes.", "A calculation may also rest on runs that weren't added for it."]}}